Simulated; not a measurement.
{"formula": "SrInAlTe4", "space_group": "P4/nbm", "property": "electric field gradients and quadrupole couplings", "method": {"name": "r²SCAN+rVV10", "program": "dft", "known_error": "In our tests on 74 crystals, 83 quadrupole couplings of various elements lay typically 10% from the measured ones, and within 25% four times in five, though small ones can be far off."}, "notes": ["The gradients are for atoms at rest. Vzz is the tensor's principal value of largest size. A coupling is the size of eQVzz/h, for the isotope's tabulated quadrupole moment Q (Stone, IAEA, INDC(NDS)-0833, 2021).", "Spin–orbit coupling is left out, which can move the gradients at and beside In and Te. In our tests it moved some heavy elements' by next to nothing, and Bi's in Bi₂Se₃ by over half.", "The remaining notes are on the crystal's structure and ground state.", "Without spin–orbit coupling, a narrow gap in r²SCAN+rVV10 of a compound of Sb, Te, Hg or Tl can be too wide as well as too narrow.", "With spin–orbit coupling a gap in r²SCAN+rVV10 is usually too narrow, so it needn't be nearer the real one than the gap without."], "values": {"sites": {"Sr": {"Vzz_1e21_V_per_m2": 2.23, "asymmetry": 0.0, "isotope": "87Sr", "quadrupole_coupling_size_MHz": 16.5, "highest_NQR_line_MHz": 2.74}, "In": {"Vzz_1e21_V_per_m2": -3.42, "asymmetry": 0.0, "isotope": "115In", "quadrupole_coupling_size_MHz": 63.8, "highest_NQR_line_MHz": 10.6}, "Al": {"Vzz_1e21_V_per_m2": -0.197, "asymmetry": 0.0, "Vzz_axis": "along c", "isotope": "27Al", "quadrupole_coupling_size_MHz": 0.7, "highest_NQR_line_MHz": 0.21}, "Te": {"Vzz_1e21_V_per_m2": -29.4, "asymmetry": 0.57}}}, "structure": {"origin_choice": 2, "cell": {"a": 8.339, "c": 7.005}, "sites": [["Sr", "2a", 0.25, 0.25, 0], ["In", "2d", 0.75, 0.25, 0.5], ["Al", "2c", 0.75, 0.25, 0], ["Te", "8m", 0.073, 0.927, 0.2329]], "relaxed_in": "r²SCAN+rVV10", "starting_structure": "a calculated one, made by putting other elements into a structure from the Materials Project or the Crystallography Open Database and relaxing it with the learned potential PET-OMat"}, "ground_state": {"method": "r²SCAN+rVV10", "program": "dft", "energy_above_hull_meV_per_atom": 0, "magnetic_order": "none"}, "notes_on_the_results": {"notes": ["By Löwdin's projections, Al's p orbital along the axis of Vzz holds 0.58 electrons, and the two across it 0.62 each on average. These counts move charge from anions to cations, so they compare only between sites with like neighbours, and to about 0.03 electron. In our tests an imbalance of under 0.2 electron followed the gradient poorly."]}, "run_times": {"this_property": ["r²SCAN+rVV10 single point with electric field gradients (14 atoms, 96 k-points): 29 s on 4 vCPUs (AMD EPYC).", "r²SCAN+rVV10 single point (14 atoms, 96 k-points): 29 s on 4 vCPUs (AMD EPYC).", "Together these used 3.9 vCPU-minutes."]}}